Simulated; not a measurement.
{"formula": "CuAlO2", "space_group": "P6_3/mmc", "property": "Seebeck coefficient against doping and temperature", "of": {"carriers": "holes"}, "method": {"name": "Boltzmann equation at a constant relaxation time, on r²SCAN's bands with spin–orbit coupling", "program": "The DFT code and BoltzTraP2 26.3.1", "known_error": "In our only tests with gaps over 1 eV in r²SCAN, on three oxides and TiCoSb, whose gaps reach 2.2 eV, it fell short of all 14 measured coefficients, typically by a third. Our checks add no k-points between the lines that a note describes, so a value can occasionally be off by several times what they show, above all where many bands cross near an edge, as in a supercell."}, "notes": ["Each mass is that of one parabolic band with as many holes and the same conductivity or Seebeck coefficient.", "The values without an axis are for grains of all orientations side by side.", "While one sign of carrier conducts, the coefficient depends on how the relaxation time changes with energy, and not on its length. The second set of values has scattering in proportion to the density of states, which in doped crystals missed measurements by more, nearly always falling short, and sometimes had the wrong sign.", "Doping only moves the Fermi level in the static crystal's bands, which is crude at 10²¹ per cm³. Phonon drag and polarons are left out, and whether the crystal can be so doped or so heated isn't calculated.", "The remaining notes are on the crystal's structure and ground state.", "r²SCAN puts Cu's and Ag's filled d levels too high, so such a compound's gap is typically 0.8 to 1.5 eV too narrow, and can close."], "caution": "Some of these results are doubtful; see the notes after them.", "structure": {"cell": {"a": 2.845, "c": 11.295}, "sites": [["Cu", "2c", "1/3", "2/3", 0.25], ["Al", "2a", 0, 0, 0], ["O", "4f", "1/3", "2/3", 0.0853]], "relaxed_in": "r²SCAN", "starting_structure": "a measured one from the Crystallography Open Database"}, "values": {"net_doping_per_cm3": [1e+18, 1e+19, 1e+20, 1e+21], "seebeck_coefficient_microvolt_per_K": {"300 K": [874, 676, 477, 275], "600 K": [899, 700, 501, 300], "900 K": [910, 711, 512, 311]}, "seebeck_coefficient_with_scattering_by_density_of_states_microvolt_per_K": {"300 K": [906, 708, 509, 306], "600 K": [938, 740, 541, 340], "900 K": [951, 753, 554, 353]}, "seebeck_coefficient_by_axis_microvolt_per_K": {"a": {"300 K": [880, 682, 483, 281], "600 K": [904, 705, 506, 305], "900 K": [914, 715, 517, 316]}, "c": {"300 K": [843, 644, 446, 244], "600 K": [863, 664, 466, 264], "900 K": [873, 674, 476, 275]}}, "conductivity_over_relaxation_time_1e18_per_ohm_m_s": {"300 K": [0.008, 0.08, 0.8, 8.4], "600 K": [0.0098, 0.098, 0.98, 10], "900 K": [0.011, 0.11, 1.1, 11]}, "conductivity_over_relaxation_time_by_axis_1e18_per_ohm_m_s": {"a": {"300 K": [0.01, 0.1, 1.0, 11], "600 K": [0.013, 0.13, 1.3, 13], "900 K": [0.014, 0.14, 1.4, 14]}, "c": {"300 K": [0.0039, 0.039, 0.39, 3.9], "600 K": [0.0036, 0.036, 0.36, 3.6], "900 K": [0.0033, 0.033, 0.33, 3.3]}}, "fermi_level_below_the_valence_band_top_eV": {"300 K": [-0.21, -0.15, -0.09, -0.02], "600 K": [-0.44, -0.32, -0.2, -0.08], "900 K": [-0.68, -0.5, -0.32, -0.14]}, "conductivity_mass_in_electron_masses": {"300 K": [3.5, 3.5, 3.5, 3.4], "600 K": [2.9, 2.9, 2.9, 2.8], "900 K": [2.7, 2.7, 2.7, 2.6]}, "seebeck_mass_in_electron_masses": {"300 K": [19, 19, 19, 18], "600 K": [12, 12, 11, 11], "900 K": [8.3, 8.3, 8.3, 8.0]}, "highest_power_factor_over_relaxation_time_1e10_W_per_m_K2_s": {"300 K": 63, "600 K": 90, "900 K": 100}, "doping_at_that_power_factor_per_cm3": {"300 K": 1e+21, "600 K": 1e+21, "900 K": 1e+21}, "seebeck_coefficient_at_that_power_factor_microvolt_per_K": {"300 K": 275, "600 K": 300, "900 K": 311}, "gap_of_these_bands_eV": 2.25}, "ground_state": {"method": "r²SCAN", "program": "dft", "energy_above_hull_meV_per_atom": 0, "magnetic_order": "none"}, "notes_on_the_results": {"notes": ["The bands have a gap of 2.25 eV, against a gap of 2.26 eV without spin–orbit coupling.", "Within 0.3 eV of their top, the valence bands have maxima at H (2 valleys, shared by 2 bands). Valleys with a barrier of under 15 meV between them count as one. Where two bands cross, the interpolation can make the crossing look like a valley.", "The sums count the calculated bands' states within 1.2 eV of the band edges, with BoltzTraP2's limit on the Fermi function's argument (fd._FD_XMAX) set to 60. For the second set, our script finds the mean squared velocity at each energy in bins of 0.005 meV, on up to eight randomly shifted k-meshes.", "BoltzTraP2 interpolated the bands from 435 k-points that symmetry leaves distinct, and misses further points near the edges by about 1 meV. The crystal's lattice planes lie up to 11.3 Å apart, so each k-point near a band edge was put on a line of 16 across the zone, at right angles to those planes. As a check, the sums were repeated with lines of half as many, and with a Fourier series that is smoother from one line to the next, each time with other random shifts. That changes the given tables of Seebeck coefficients and conductivities by 5% or less, with a coefficient's size taken as at least 86 μV/K and at most 500.", "The highest power factor is sought among the dopings of 10¹⁷ to 10²¹ per cm³ that give the coefficient the carriers' own sign, and leave the Fermi level within 0.5 eV of the gap. At 300, 600 and 900 K it is still rising at one of those limits."]}, "run_times": {"this_property": ["r²SCAN+SOC single point with band energies, 2 runs (8 atoms, 128 k-points): 6 s (bands at 63 k-points) and 11 s (bands at 168 k-points) on 16 vCPUs (AMD EPYC).", "r²SCAN+SOC single point with band energies, 2 runs (8 atoms, 128 k-points): 9 s (bands at 15 k-points) and 48 s (bands at 235 k-points) on 4 vCPUs.", "BoltzTraP2, band interpolation and Boltzmann transport, 3 runs (8 atoms, 7 bands): from 27 s (255 irreducible k-points) to 33 s (435 irreducible k-points) on 4 vCPUs (AMD EPYC), summing to 90 s.", "BoltzTraP2, band interpolation and search for valleys (8 atoms, 7 bands, 206 irreducible k-points): 6 s on 4 vCPUs (AMD EPYC).", "Together these used 15 vCPU-minutes."]}}